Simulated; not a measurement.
{"defect": "Al in place of Ti", "place": "in the electrode's outer plane at interface 1", "stack": "amorphous ZrO₂ between TiN(001) electrodes with 5.2 more O per nm²", "series": ["The electrode's outermost Ti site at interface 1, in a stack of amorphous ZrO₂ between TiN(001) electrodes with 5.2 more O per nm², by what takes it", "Al in place of Ti, in a stack of amorphous ZrO₂ between TiN(001) electrodes with 5.2 more O per nm², by its depth"], "model": "The clean cell has 298 atoms and an area of 116 Å², with sides of 10.8 and 10.8 Å. It repeats the electrode and the oxide with no vacuum, so it's a shorted capacitor with two interfaces, whose outer planes of metal are 19.7 Å apart. The electrode is 5 atomic planes of rock-salt TiN(001). It has r²SCAN's lattice. The oxide has 6 O atoms beyond its formula for each interface. So thin a glass lies partly in layers along the electrodes. The learned potential PET-MAD melted the oxide and cooled it over 19 ps to its bulk's density, with springs that kept the electrode whole and the layers from mixing. r²SCAN took the lowest of 3 such stacks, tried 28 local disturbances on it (none of the last round lowered it by over 0.06 eV), and relaxed its atoms and period. It is one model, and a real interface has many structures. A barrier comes from a straight line through the oxide's inner potentials, extended towards the metal, though in a glass they can bend. ", "method": "Plane-wave PAW DFT, with waves that fade out about a cutoff of 510 eV and end at 561, a shifted 2×2×1 k-mesh and 0.2 eV of Gaussian smearing, extrapolated to none. The meta-GGA r²SCAN relaxed all the atoms. The screened hybrid HSE06, the meta-GGA LAK and the GGA PBEsol are single points on its structures. Each functional's last run had a search for lower electronic states, and a free spin unless a note says otherwise. A hybrid gives the oxide the widest gap of these, and is the least suited to the metal. The learned potential PET-MAD relaxed 11 starts at this site. r²SCAN relaxed 3 of the resulting forms. Before r²SCAN's lowest form was chosen, another learned potential relaxed 64 distortions of the best so far, which gave no new form to try. The lattice is the clean stack's. Every formation energy includes r²SCAN's step to a 4×4×1 mesh, which is −0.03 eV. The oxide's band edges are its bulk's in the same functional, lined up by the potential at its inner atoms. A glass's lie in the tails of its bands. The cell is neutral, so any charge on the defect comes from the electrodes, whose Fermi level sets it. Every value is for this cell's 8.6 × 10¹³ defects per cm², with no correction to a lone defect. Inside the oxide that density favours smaller charges, lowers a positive defect's levels and raises a negative one's. No value has vibrations or temperature.", "known_errors": "Against 10 measured barriers for electrons, in stacks with stoichiometric interfaces, HSE06 was 1.34 eV off on average (42% of their size), mostly too low. That failed our check, as it did no better between like cases than predicting no change. Against 8 measured barriers for electrons, in stacks with oxidised interfaces, HSE06 was 0.80 eV off on average (25% of their size), mostly too low. That failed our check, as it did no better between like cases than predicting no change. A defect's shift of the barrier had the measured sign in 9 of 9 cases in HSE06, as a median over sites, though 7 of those medians were under 0.1 eV. No formation energy or size of a shift was checked. Where this model's barriers differ from a real gate's, a defect inside the oxide can take another charge there, and its energy differs by about its charge times that. In r²SCAN, doubling the cell's area (at one k-point) lowered the formation energies of charged defects inside the oxide by 0.07 to 0.21 eV in HfO₂ (four cases, averaging 3.5% of their mean size) and by 0.4 to 0.5 eV in SiO₂ (three, 23%). It moved two in amorphous Al₂O₃ by −0.1 and +0.7 eV, the second of which had rebuilt the small cell's glass, and two at an interface by up to 0.06 eV. A harder search, from other random starts, agreed within 0.02 eV in 22 of 23 sampled cases, and lowered one O vacancy in a glass by 1.4 eV (23%). Both used only PET-MAD. Further starts from another learned potential lowered 5 of 50 cases by over 0.1 eV, by a median of 0.4 eV (19%) and up to 4.8, and the method says whether this case had those. No search annealed, so a lower form can still be missed, above all in a glass.", "notes": ["The barrier's shift is this form's, and not the defect's in general. In r²SCAN another form is 0.03 eV higher, and at this cell's density shifts it by −0.14 eV instead of +0.04."], "conventions": "A formation energy exchanges atoms with fcc Al and hcp Ti. A solid element has its r²SCAN structure and no spin, and a hybrid's energy for a metal is a doubtful zero. Edges and peaks count from the Fermi level, and the near atoms' places from the defect, with z rising through the oxide from interface 1 to 2. The barrier runs from the Fermi level to the oxide's conduction edge. The bands' shift fades towards a far electrode because the two are shorted. The barrier's shift follows that of the bands back to the nearer interface, and a positive one raises the electrode's effective work function.", "the_site_in_the_clean_stack_in_r²SCAN": [{"atom": "Ti126", "bonds_angstrom": ["O 1.84", "N 2.09", "N 2.12", "N 2.16", "N 2.16", "N 2.26"], "bader_charge": 2.07}], "formation_energy_eV": {"HSE06": 1.58, "LAK": 1.56, "r²SCAN": 1.56, "PBEsol": 1.65}, "electron_barrier_of_the_clean_interface_eV": {"HSE06": 2.13, "LAK": 1.77, "r²SCAN": 1.78, "PBEsol": 1.55}, "shift_of_that_barrier_eV": {"HSE06": 0.04, "LAK": 0.04, "r²SCAN": 0.04, "PBEsol": 0.04}, "agreement_of_the_functionals": {"formation_energy": "the same sign in all, with a spread of 0.09 eV, or 6% of its mean size", "shift_of_the_barrier": "the same sign in all, with a spread of 0.00 eV"}, "relaxed_structure": {"r²SCAN": {"bonds_angstrom": {"Al299": {"O291": 1.79, "N115": 2.05, "N106": 2.09, "N122": 2.14, "N114": 2.17, "N92": 2.31}}, "largest_move_of_a_host_atom_angstrom": {"within 5 Å": 0.05, "beyond": 0.03}, "near_atoms_angstrom": {"Al299": [0.0, 0.0, 0.0], "O291": [0.13, -0.17, 1.78], "N115": [-0.4, 1.99, -0.27], "N106": [-1.99, -0.5, -0.36], "N122": [0.45, -2.09, -0.21], "N114": [2.12, 0.39, -0.3], "N92": [0.06, -0.04, -2.31], "Ti119": [1.75, 2.44, -0.09], "Ti116": [-1.61, -2.54, 0.04], "Ti109": [-2.55, 1.66, 0.23], "O166": [-2.29, 0.86, 1.85], "Ti125": [2.58, -1.68, -0.07], "Ti97": [-0.41, 2.01, -2.31], "Ti86": [-2.0, -0.46, -2.33], "Ti96": [2.12, 0.39, -2.35], "Ti102": [0.47, -2.1, -2.36], "Zr258": [0.52, -2.12, 2.5]}}}, "other_minima_without_the_electronic_search": {"r²SCAN": [{"eV_higher": 0.03, "bonded_to": "two N and two O"}]}, "electrons": {"HSE06": {"oxide_edges_nearest_the_defect_in_the_clean_stack_eV": {"valence": -2.93, "conduction": 2.13}, "bader_charges": {"Al299": 2.53, "O291": -1.48, "N115": -1.86, "N106": -1.77, "N122": -1.87, "N114": -1.8, "N92": -1.88}, "their_changes_from_the_clean_stack": {"O291": -0.21, "N115": -0.13, "N106": -0.11, "N122": -0.09, "N114": -0.08, "N92": -0.03}, "spin_on_the_near_atoms_muB": 0.0, "shift_of_the_oxide's_bands_eV_by_distance_from_that_interface": {"4 Å": 0.04, "7 Å": 0.03, "10 Å": 0.02, "13 Å": 0.02, "15 Å": 0.02}}, "LAK": {"oxide_edges_nearest_the_defect_in_the_clean_stack_eV": {"valence": -2.32, "conduction": 1.77}, "bader_charges": {"Al299": 2.55, "O291": -1.47, "N115": -1.86, "N106": -1.78, "N122": -1.88, "N114": -1.81, "N92": -1.9}, "their_changes_from_the_clean_stack": {"O291": -0.21, "N115": -0.13, "N106": -0.11, "N122": -0.09, "N114": -0.08, "N92": -0.04}, "spin_on_the_near_atoms_muB": 0.0, "shift_of_the_oxide's_bands_eV_by_distance_from_that_interface": {"4 Å": 0.04, "7 Å": 0.03, "10 Å": 0.02, "13 Å": 0.02, "15 Å": 0.02}}, "r²SCAN": {"oxide_edges_nearest_the_defect_in_the_clean_stack_eV": {"valence": -2.21, "conduction": 1.78}, "bader_charges": {"Al299": 2.54, "O291": -1.46, "N115": -1.82, "N106": -1.74, "N122": -1.83, "N114": -1.77, "N92": -1.84}, "their_changes_from_the_clean_stack": {"O291": -0.22, "N115": -0.14, "N106": -0.12, "N122": -0.1, "N114": -0.09, "N92": -0.04}, "spin_on_the_near_atoms_muB": 0.0, "shift_of_the_oxide's_bands_eV_by_distance_from_that_interface": {"4 Å": 0.04, "7 Å": 0.03, "10 Å": 0.02, "13 Å": 0.02, "15 Å": 0.02}}, "PBEsol": {"oxide_edges_nearest_the_defect_in_the_clean_stack_eV": {"valence": -1.93, "conduction": 1.55}, "bader_charges": {"Al299": 2.47, "O291": -1.41, "N115": -1.73, "N106": -1.65, "N122": -1.75, "N114": -1.68, "N92": -1.75}, "their_changes_from_the_clean_stack": {"O291": -0.23, "N115": -0.14, "N106": -0.13, "N122": -0.11, "N114": -0.09, "N92": -0.05}, "spin_on_the_near_atoms_muB": 0.0, "shift_of_the_oxide's_bands_eV_by_distance_from_that_interface": {"4 Å": 0.04, "7 Å": 0.03, "10 Å": 0.02, "13 Å": 0.02, "15 Å": 0.02}}}, "run_times": ["search of the defect's forms with the learned potential PET-MAD (298 atoms): 207 s on 16 vCPUs (AMD EPYC).", "relaxation with r²SCAN, 4 runs (298 atoms): 122 to 914 s each on 16 vCPUs (AMD EPYC, Intel Xeon).", "single point with r²SCAN, 4 runs (298 atoms): 236 to 1,684 s each on 32 vCPUs (AMD EPYC, AMD EPYC 9755, Intel Xeon).", "relaxations with a learned potential, and not DFT (298 atoms): 13 s on one shared H100.", "single point with HSE06 (298 atoms): 178 s on one H200.", "run in the DFT code that needed a larger machine (298 atoms): 9,757 s on 60 vCPUs (Intel Xeon).", "single point with HSE06 (298 atoms): 208 s on one H100.", "single point with LAK, 2 runs (298 atoms): 547 to 1,673 s each on 32 vCPUs (AMD EPYC, AMD EPYC 9755).", "single point with PBEsol, 2 runs (298 atoms): 448 to 1,183 s each on 32 vCPUs (AMD EPYC, AMD EPYC 9755)."]}